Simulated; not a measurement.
{"material": "CuPd(110) on HfO₂(100) (polar orthorhombic hafnia structure)", "family": "metal films on oxides and halides", "design": {"metal": "CuPd(110)", "substrate": "o-HfO2(100)"}, "interface": "CuPd(110) on HfO₂(100) (polar orthorhombic hafnia structure)", "metal_structure": "caesium chloride", "model": "A clean film on a clean face, at 0 K. It is strained to a common cell with at least six of its atoms to a layer, and never to a smaller one or a multiple of that, even where the two lattices match, so it usually meets the face at many different sites. The work of adhesion is the work to part them, or twice the metal's surface energy if that is less. The contact angle follows from it by the Young–Dupré equation.", "method": "r²SCAN+rVV10 with PAW at 450 eV, in the DFT code. The learned potential PET-MAD searched for the face's reconstruction and the film's placing, and DFT relaxed the lowest that it found, with the ceramic's lower half held and the film's outer layers rigid. There is no dipole correction. Each material's crystal and surface energy, and an insulator's band edges, were calculated once beforehand, and aren't among this design's timed runs.", "check_against_measurements": {"summary": "The work of adhesion was compared with published wetting, mostly read at second hand (Harding 1970, Ogino 1973, Li 1992, Gladkikh 2015, and others). Nearly all is of liquid drops, whose works were divided by 0.78, the median ratio of the liquids' measured tensions to the calculated surface energies. On 46 pairs, changes were 0.73 J/m² off, against 0.84 for predicting none, but changes of substrate alone were no better than predicting none, and Fe, Co and Ni on silica came out about 1 J/m² too low. So the least change is supported only for a change of metal. A single contact angle, fitted to all pairs, does better, at 0.60. Pairs that reacted in the laboratory were left out, though some are allowed here, such as Ti on MgO. The angle was not scored, and the height and the barrier are unchecked. Three pairs that were found later, on Y₂O₃ and BaTiO₃, were missed by 0.4 to 0.6 J/m², and leave those figures nearly as they are. Only 16 of the listed crystals were compared, so the rest are unchecked, as are films of Sb, Bi and compounds.", "properties": {"work of adhesion": {"bar": "missed, with an error in a change of 0.73 J/m² where at most 0.45 was allowed, and 73% of signs right where 80% were needed", "least_change_taken_as_resolved": "0.8 J/m²"}}, "failed": {"a work of adhesion's change between two substrates": "an error in a change of 0.68 J/m², against a bar of 0.45 and 0.60 for predicting no change"}}, "warnings": ["The film is perfectly ordered, and none of its elements is let gather at a face. Its contact angle is only formal."], "work_of_adhesion_J_per_m2": 1.28, "work_to_part_J_per_m2": 1.28, "work_to_part_before_sides_relax_J_per_m2": 1.48, "work_to_part_by_PET_MAD_J_per_m2": 0.91, "given_back_as_sides_relax_J_per_m2": {"film": 0.04, "ceramic": 0.16}, "contact_angle_degrees": 110, "metal_surface_energy_J_per_m2": 1.95, "ceramic_surface_energy_mean_of_both_faces_J_per_m2": 1.98, "first_layer_above_highest_ceramic_atom_angstrom": 1.81, "first_layer_to_nearest_ceramic_atom": {"Cu–O": {"least_angstrom": 1.94, "mean_angstrom": 2.34, "film_atoms": 6, "film_atoms_near_the_least": 4, "near_means_within_angstrom": 0.35}, "Cu–Hf": {"least_angstrom": 3.06, "mean_angstrom": 3.14, "film_atoms": 6, "film_atoms_near_the_least": 6, "near_means_within_angstrom": 0.35}, "Pd–O": {"least_angstrom": 2.07, "mean_angstrom": 2.51, "film_atoms": 6, "film_atoms_near_the_least": 2, "near_means_within_angstrom": 0.35}, "Pd–Hf": {"least_angstrom": 2.87, "mean_angstrom": 3.2, "film_atoms": 6, "film_atoms_near_the_least": 2, "near_means_within_angstrom": 0.35}}, "in_the_top_angstrom_of_a_cell_of_the_bare_face": "2 O and 1 Hf", "area_angstrom2": 75.9, "film_principal_strains": [0.036, -0.018], "angle_as_laid_between_film_shortest_in_plane_bond_and_face_shortest_repeat_degrees": 0.0, "k_mesh": [5, 2, 1], "electron_barrier_with_HSE06_edges_eV": 2.16, "ceramic_HSE06_gap_on_its_mesh_eV": 6.14, "barrier_range_over_the_middle_atoms_eV": 0.26, "barrier_definition": "The bulk's HSE06 conduction edge, lined up on the electrostatic potential at the slab's middle atoms, less the slab's r²SCAN+rVV10 Fermi level. The range is the span of those atoms' line-ups. That span is between single sites of a thin, relaxed slab, and isn't the mean's error. In 173 test designs the innermost atoms alone moved the mean by at most about 0.25 eV.", "bulk_HSE06_and_r2SCAN_edges_seconds_on_16_CPUs": 103, "crystals": ["HfO₂ is indexed in Pca21, with a = 5.230 Å, b = 5.018 Å, c = 5.045 Å, as DFT relaxed it. It started from the Materials Project's entry mp-685097, which PET-MAD relaxed first.", "CuPd is indexed in Pm-3m, with a = 2.966 Å, as DFT relaxed it. It started from the Crystallography Open Database's entry 9008813, which PET-MAD relaxed first."], "structure_relaxed_by_PET_MAD": {"cell_angstrom": [[0.0, 5.045, 0.0], [-15.054, 0.0, 0.0], [0.0, 0.0, 29.145]], "elements": ["O", "O", "O", "O", "O", "O", "Hf", "Hf", "Hf", "Hf", "Hf", "Hf", "O", "O", "O", "O", "O", "O", "O", "O", "O", "O", "O", "O", "Hf", "Hf", "Hf", "Hf", "Hf", "Hf", "O", "O", "O", "O", "O", "O", "O", "O", "O", "O", "O", "O", "Hf", "Hf", "Hf", "Hf", "Hf", "Hf", "O", "O", "O", "O", "O", "O", "O", "O", "O", "O", "O", "O", "Hf", "Hf", "Hf", "Hf", "Hf", "Hf", "O", "O", "O", "O", "O", "O", "Pd", "Pd", "Pd", "Pd", "Pd", "Pd", "Cu", "Cu", "Cu", "Cu", "Cu", "Cu", "Pd", "Pd", "Pd", "Pd", "Pd", "Pd", "Cu", "Cu", "Cu", "Cu", "Cu", "Cu", "Pd", "Pd", "Pd", "Pd", "Pd", "Pd", "Cu", "Cu", "Cu", "Cu", "Cu", "Cu", "Pd", "Pd", "Pd", "Pd", "Pd", "Pd", "Cu", "Cu", "Cu", "Cu", "Cu", "Cu"], "positions_angstrom": [[-4.989, 1.264, 5.5], [-15.025, 1.264, 5.5], [-10.007, 1.264, 5.5], [-7.564, 3.974, 5.725], [-2.546, 3.974, 5.725], [-12.582, 3.974, 5.725], [-8.83, 2.541, 6.446], [-3.812, 2.541, 6.446], [-13.848, 2.541, 6.446], [-6.225, 0.1, 6.627], [-1.207, 0.1, 6.627], [-11.243, 0.1, 6.627], [-7.291, 1.667, 7.285], [-2.273, 1.667, 7.285], [-12.309, 1.667, 7.285], [-9.915, 3.818, 7.59], [-4.897, 3.818, 7.59], [-14.933, 3.818, 7.59], [-9.905, 1.307, 8.073], [-4.887, 1.307, 8.073], [-14.923, 1.307, 8.073], [-7.247, 4.288, 8.456], [-2.229, 4.288, 8.456], [-12.265, 4.288, 8.456], [-6.222, 2.564, 9.026], [-1.204, 2.564, 9.026], [-11.24, 2.564, 9.026], [-8.882, 0.035, 9.335], [-3.864, 0.035, 9.335], [-13.9, 0.035, 9.335], [-7.889, 1.83, 9.875], [-2.871, 1.83, 9.875], [-12.907, 1.83, 9.875], [-5.222, 3.781, 10.414], [-0.204, 3.781, 10.414], [-10.24, 3.781, 10.414], [-5.222, 1.258, 10.576], [-0.204, 1.258, 10.576], [-10.24, 1.258, 10.576], [-7.878, 4.318, 11.122], [-2.854, 4.319, 11.117], [-12.882, 4.305, 11.11], [-8.872, 2.546, 11.621], [-3.875, 2.553, 11.626], [-13.898, 2.553, 11.618], [-6.206, 0.024, 11.95], [-1.198, 0.036, 11.939], [-11.214, 0.005, 11.943], [-7.244, 1.761, 12.533], [-2.24, 1.768, 12.562], [-12.298, 1.71, 12.559], [-9.929, 3.752, 12.957], [-4.912, 3.787, 12.923], [-14.931, 3.811, 12.935], [-9.932, 1.204, 13.402], [-4.894, 1.244, 13.408], [-14.933, 1.274, 13.392], [-7.292, 4.236, 13.765], [-2.242, 4.268, 13.749], [-12.303, 4.19, 13.734], [-6.267, 2.577, 14.282], [-1.232, 2.6, 14.286], [-11.284, 2.539, 14.28], [-8.886, -0.04, 14.63], [-3.806, 0.022, 14.623], [-13.875, -0.008, 14.557], [-7.683, 1.514, 15.207], [-2.6, 1.572, 15.322], [-12.615, 1.425, 15.31], [-4.915, 3.598, 15.397], [-15.004, 3.672, 15.485], [-10.004, 3.537, 15.518], [-15.097, 6.623, 17.385], [-27.626, 8.523, 17.448], [-17.697, 4.897, 17.399], [-22.597, 6.702, 17.352], [-20.117, 8.384, 17.457], [-25.049, 5.149, 17.356], [-17.615, 7.405, 17.235], [-15.132, 9.157, 17.378], [-20.136, 5.869, 17.389], [-25.124, 7.66, 17.318], [-22.59, 9.227, 17.425], [-27.595, 6.002, 17.252], [-16.402, 8.332, 19.418], [-13.815, 5.067, 19.411], [-18.849, 6.728, 19.458], [-23.882, 8.404, 19.477], [-21.371, 5.04, 19.506], [-26.372, 6.747, 19.408], [-16.344, 5.809, 19.44], [-13.863, 7.585, 19.447], [-18.879, 9.249, 19.506], [-23.86, 5.895, 19.454], [-21.391, 7.554, 19.461], [-26.355, 9.28, 19.467], [-15.094, 6.716, 21.548], [-27.639, 8.398, 21.548], [-17.603, 5.035, 21.548], [-22.621, 6.716, 21.548], [-20.112, 8.398, 21.548], [-25.13, 5.035, 21.548], [-17.603, 7.557, 21.548], [-15.094, 9.239, 21.548], [-20.112, 5.876, 21.548], [-25.13, 7.557, 21.548], [-22.621, 9.239, 21.548], [-27.639, 5.876, 21.548], [-16.348, 8.398, 23.645], [-13.839, 5.035, 23.645], [-18.857, 6.716, 23.645], [-23.875, 8.398, 23.645], [-21.366, 5.035, 23.645], [-26.384, 6.716, 23.645], [-16.348, 5.876, 23.645], [-13.839, 7.557, 23.645], [-18.857, 9.239, 23.645], [-23.875, 5.876, 23.645], [-21.366, 7.557, 23.645], [-26.384, 9.239, 23.645]]}, "structure_relaxed_by_DFT": {"cell_angstrom": [[0.0, 5.045, 0.0], [-15.054, 0.0, 0.0], [0.0, 0.0, 29.145]], "elements": ["O", "O", "O", "O", "O", "O", "Hf", "Hf", "Hf", "Hf", "Hf", "Hf", "O", "O", "O", "O", "O", "O", "O", "O", "O", "O", "O", "O", "Hf", "Hf", "Hf", "Hf", "Hf", "Hf", "O", "O", "O", "O", "O", "O", "O", "O", "O", "O", "O", "O", "Hf", "Hf", "Hf", "Hf", "Hf", "Hf", "O", "O", "O", "O", "O", "O", "O", "O", "O", "O", "O", "O", "Hf", "Hf", "Hf", "Hf", "Hf", "Hf", "O", "O", "O", "O", "O", "O", "Pd", "Pd", "Pd", "Pd", "Pd", "Pd", "Cu", "Cu", "Cu", "Cu", "Cu", "Cu", "Pd", "Pd", "Pd", "Pd", "Pd", "Pd", "Cu", "Cu", "Cu", "Cu", "Cu", "Cu", "Pd", "Pd", "Pd", "Pd", "Pd", "Pd", "Cu", "Cu", "Cu", "Cu", "Cu", "Cu", "Pd", "Pd", "Pd", "Pd", "Pd", "Pd", "Cu", "Cu", "Cu", "Cu", "Cu", "Cu"], "positions_angstrom": [[-4.989, 1.264, 5.5], [-15.025, 1.264, 5.5], [-10.007, 1.264, 5.5], [-7.564, 3.974, 5.725], [-2.546, 3.974, 5.725], [-12.582, 3.974, 5.725], [-8.83, 2.541, 6.446], [-3.812, 2.541, 6.446], [-13.848, 2.541, 6.446], [-6.225, 0.1, 6.627], [-1.207, 0.1, 6.627], [-11.243, 0.1, 6.627], [-7.291, 1.667, 7.285], [-2.273, 1.667, 7.285], [-12.309, 1.667, 7.285], [-9.915, 3.818, 7.59], [-4.897, 3.818, 7.59], [-14.933, 3.818, 7.59], [-9.905, 1.307, 8.073], [-4.887, 1.307, 8.073], [-14.923, 1.307, 8.073], [-7.247, 4.288, 8.456], [-2.229, 4.288, 8.456], [-12.265, 4.288, 8.456], [-6.222, 2.564, 9.026], [-1.204, 2.564, 9.026], [-11.24, 2.564, 9.026], [-8.882, 0.035, 9.335], [-3.864, 0.035, 9.335], [-13.9, 0.035, 9.335], [-7.889, 1.83, 9.875], [-2.871, 1.83, 9.875], [-12.907, 1.83, 9.875], [-5.222, 3.781, 10.414], [-0.204, 3.781, 10.414], [-10.24, 3.781, 10.414], [-5.222, 1.258, 10.576], [-0.204, 1.258, 10.576], [-10.24, 1.258, 10.576], [-7.885, 4.334, 11.101], [-2.857, 4.336, 11.105], [-12.893, 4.328, 11.099], [-8.88, 2.547, 11.647], [-3.878, 2.548, 11.651], [-13.906, 2.552, 11.644], [-6.216, 0.03, 11.965], [-1.202, 0.04, 11.964], [-11.227, 0.023, 11.962], [-7.213, 1.803, 12.488], [-2.204, 1.808, 12.526], [-12.26, 1.77, 12.518], [-9.917, 3.786, 12.935], [-4.891, 3.81, 12.895], [-14.914, 3.824, 12.925], [-9.917, 1.231, 13.381], [-4.878, 1.265, 13.389], [-14.908, 1.279, 13.381], [-7.282, 4.256, 13.733], [-2.208, 4.309, 13.755], [-12.287, 4.241, 13.739], [-6.241, 2.605, 14.279], [-1.199, 2.617, 14.297], [-11.265, 2.58, 14.287], [-8.869, -0.019, 14.633], [-3.778, 0.06, 14.643], [-13.864, 0.018, 14.61], [-7.68, 1.539, 15.123], [-2.667, 1.691, 15.247], [-12.618, 1.488, 15.254], [-4.94, 3.677, 15.35], [-14.981, 3.657, 15.469], [-9.936, 3.502, 15.475], [-15.117, 6.612, 17.206], [-27.598, 8.583, 17.314], [-17.678, 4.848, 17.303], [-22.567, 6.692, 17.262], [-20.144, 8.373, 17.384], [-25.083, 5.159, 17.25], [-17.65, 7.355, 17.171], [-15.101, 9.157, 17.348], [-20.092, 5.857, 17.35], [-25.118, 7.661, 17.263], [-22.623, 9.226, 17.38], [-27.612, 6.06, 17.197], [-16.406, 8.319, 19.333], [-13.812, 5.091, 19.328], [-18.83, 6.725, 19.375], [-23.896, 8.397, 19.393], [-21.375, 5.045, 19.405], [-26.372, 6.751, 19.324], [-16.326, 5.8, 19.324], [-13.863, 7.601, 19.309], [-18.889, 9.246, 19.416], [-23.863, 5.89, 19.353], [-21.39, 7.553, 19.388], [-26.367, 9.285, 19.375], [-15.096, 6.716, 21.437], [-27.64, 8.397, 21.437], [-17.604, 5.034, 21.437], [-22.622, 6.716, 21.437], [-20.114, 8.397, 21.437], [-25.131, 5.034, 21.437], [-17.604, 7.557, 21.437], [-15.095, 9.238, 21.437], [-20.113, 5.875, 21.437], [-25.131, 7.557, 21.437], [-22.622, 9.238, 21.437], [-27.64, 5.875, 21.437], [-16.35, 8.397, 23.535], [-13.841, 5.034, 23.535], [-18.859, 6.716, 23.535], [-23.877, 8.397, 23.535], [-21.368, 5.034, 23.535], [-26.386, 6.716, 23.535], [-16.35, 5.875, 23.535], [-13.841, 7.557, 23.535], [-18.859, 9.238, 23.535], [-23.877, 5.875, 23.535], [-21.368, 7.557, 23.535], [-26.386, 9.238, 23.535]]}, "run_times": ["search of a film's placings with PET-MAD (120 atoms): 116 s on 16 vCPUs (AMD EPYC).", "r²SCAN+rVV10 relaxation of a slab, 5 runs (48 to 120 atoms): 64 to 825 s each on 16 vCPUs (AMD EPYC, Intel Xeon).", "r²SCAN+rVV10 levels of a slab (120 atoms): 128 s on 16 vCPUs (AMD EPYC)."]}